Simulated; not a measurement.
{"formula": "RbCu2OsCl8", "space_group": "P-1", "property": "magnetic ground state among collinear orders", "method": {"name": "r²SCAN+rVV10", "program": "dft", "known_error": "On oxides and halides that come out as metals without a U in our tests, it told rightly whether a magnet has a net moment or is an antiferromagnet in 25 of 44, and gave moments to 32 of 38 that have no magnetic order. Its competing phases and elements may have used any of our builds. Put on one zero, their energies agreed within 0.13 meV per atom in nine of ten, but about one magnetic run in fifty ended in another state."}, "notes": ["The moments are spins alone, and a site's is that within a sphere whose radius is about 0.4 of its atom's shortest bond. That holds only a third to three quarters of a 4d or 5d ion's spin.", "A label such as Cl1 counts that element's sites, in the structure's order.", "The values with spin–orbit coupling rest on a further run, with no atom moved and the spins started along c. All the others leave it out.", "r²SCAN binds monovalent Cu in halides too weakly against divalent Cu and the metal, by 0.3 to 0.5 eV for each Cu atom in our tests against measurement. So it makes the real CuCl, CuBr and CuI unstable, and halides with less Cu too stable.", "Without a U, r²SCAN+rVV10 can turn an insulating oxide or halide with moments into a metal.", "The magnetic orders were compared without spin–orbit coupling, which is strong on Os, and can change which is lowest.", "r²SCAN+rVV10 can give a metal moments that are too large, or that the real one lacks, and can choose the wrong order."], "caution": "Some of these results are doubtful; see the notes after them.", "structure": {"cell": {"a": 5.962, "b": 6.587, "c": 8.006, "alpha": 104.68, "beta": 98.97, "gamma": 88.17}, "sites": [["Rb", "1a", 0, 0, 0], ["Cu", "2i", 0.4788, 0.5223, 0.1894], ["Os", "1g", 0, 0.5, 0.5], ["Cl", "2i", 0.0827, 0.5171, 0.2247], ["Cl", "2i", 0.1777, 0.819, 0.6217], ["Cl", "2i", 0.3405, 0.32, 0.545], ["Cl", "2i", 0.5138, 0.7636, 0.0316]], "relaxed_in": "r²SCAN+rVV10", "starting_structure": "a calculated one from the Alexandria database"}, "values": {"magnetic_order": "antiferromagnetic", "kind_of_order_is_decided_in_this_method": true, "net_moment_μB_per_formula_unit": 0.0, "site_moments_μB": {"Cu": [0.31, -0.31], "Os": [1.19, -1.19], "Cl1": [0.03, -0.03], "Cl2": [0.11, -0.11], "Cl3": [0.06, -0.06], "Cl4": [0.07, -0.07]}, "with_spin_orbit": {"sizes_of_spin_moments_μB": {"Cu": 0.31, "Os": 1.11}}, "without_it_on_the_same_k_points": {"sizes_of_spin_moments_μB": {"Cu": 0.31, "Os": 1.19}}, "list_of_orders": [{"order": "the ground state's order (spins opposed in none of the Os–Os pairs at 5.96 Å, all at 6.59 Å and none at 8.01 Å)", "energy_meV_per_magnetic_atom": -5.4}, {"order": "parallel spins", "energy_meV_per_magnetic_atom": 0}, {"order": "spins opposed in all of the Os–Os pairs at 5.96 Å, all at 6.59 Å and all at 8.01 Å", "energy_meV_per_magnetic_atom": 9.0}, {"order": "spins opposed in all of the Os–Os pairs at 5.96 Å, none at 6.59 Å and all at 8.01 Å", "energy_meV_per_magnetic_atom": 19.0}]}, "ground_state": {"method": "r²SCAN+rVV10", "program": "dft", "energy_above_hull_meV_per_atom": 49}, "notes_on_the_results": {"notes": ["By their coarse meshes of k-points, the list's energies can be several meV off.", "Spins are parallel out to 5.96 Å, and opposed in all of the Os–Os pairs at 6.59 Å and in none at 8.01 Å. The spins form alternating (010) layers, 6.4 Å apart.", "This is the lowest state found from 24 collinear starts. The list's distances and energies, per Os, are from rougher runs with fewer k-points, on the structure relaxed from parallel spins. With the full k-points, and relaxed only where that promised a gain, this state lies 6.7 meV per Os below parallel spins. Relaxing this order promised next to no gain, so its structure is the one to which the parallel start relaxed. The list leaves out further states, from +33 up."]}}